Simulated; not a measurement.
{"formula": "AgCuBr6", "space_group": "P-1", "property": "magnetic ground state among collinear orders", "method": {"name": "r²SCAN+rVV10", "program": "dft", "known_error": "On insulators without a U in our tests, it told rightly whether a magnet has a net moment or is an antiferromagnet in 124 of 135, missed measured ordered moments by 0.4 μB on average, and gave an order to 9 of 22 that really have none. Its competing phases and elements may have used any of our builds. Put on one zero, their energies agreed within 0.13 meV per atom in nine of ten, but about one magnetic run in fifty ended in another state."}, "notes": ["The moments are spins alone, and a site's is that within a sphere whose radius is about 0.4 of its atom's shortest bond.", "A label such as Br2 counts that element's sites, in the structure's order.", "r²SCAN binds monovalent Cu in halides too weakly against divalent Cu and the metal, by 0.3 to 0.5 eV for each Cu atom in our tests against measurement. So it makes the real CuCl, CuBr and CuI unstable, and halides with less Cu too stable.", "Without a U, the gap in r²SCAN+rVV10 of a compound with moments on an open d shell can be several times too narrow."], "caution": "Some of these results are doubtful; see the notes after them.", "structure": {"cell": {"a": 6.454, "b": 7.089, "c": 7.183, "alpha": 121.12, "beta": 107.05, "gamma": 102.38}, "sites": [["Ag", "1a", 0, 0, 0], ["Cu", "1c", 0, 0.5, 0], ["Br", "2i", 0.0576, 0.1904, 0.5457], ["Br", "2i", 0.3055, 0.4424, 0.2223], ["Br", "2i", 0.3159, 0.8482, 0.1023]], "relaxed_in": "r²SCAN+rVV10", "starting_structure": "a calculated one from the Alexandria database"}, "values": {"magnetic_order": "antiferromagnetic", "kind_of_order_is_decided_in_this_method": true, "net_moment_μB_per_formula_unit": 0.0, "site_moments_μB": {"Ag": [0.23, -0.23], "Cu": [0.48, -0.48], "Br2": [0.16, -0.16, 0.0], "Br3": [0.17, -0.17, 0.0]}, "list_of_orders": [{"order": "the ground state's order (spins opposed in half of the Ag–Cu pairs at 3.54 Å, half at 6.15 Å, none of the Ag–Ag pairs at 6.45 Å, none of the Cu–Cu pairs at 6.45 Å and none of the Ag–Ag pairs at 6.64 Å)", "energy_meV_per_magnetic_atom": -26}, {"order": "spins opposed in half of the Ag–Cu pairs at 3.54 Å, half at 6.15 Å, all of the Ag–Ag pairs at 6.45 Å, all of the Cu–Cu pairs at 6.45 Å and none of the Ag–Ag pairs at 6.64 Å", "energy_meV_per_magnetic_atom": -23}, {"order": "spins opposed in half of the Ag–Cu pairs at 3.54 Å, half at 6.15 Å, all of the Ag–Ag pairs at 6.45 Å, all of the Cu–Cu pairs at 6.45 Å and all of the Ag–Ag pairs at 6.64 Å", "energy_meV_per_magnetic_atom": -15.0}, {"order": "spins opposed in none of the Ag–Cu pairs at 3.54 Å, all at 6.15 Å, none of the Ag–Ag pairs at 6.45 Å, none of the Cu–Cu pairs at 6.45 Å and all of the Ag–Ag pairs at 6.64 Å", "energy_meV_per_magnetic_atom": -8.2}, {"order": "parallel spins", "energy_meV_per_magnetic_atom": 0}]}, "ground_state": {"method": "r²SCAN+rVV10", "program": "dft", "energy_above_hull_meV_per_atom": 64}, "notes_on_the_results": {"notes": ["By their coarse meshes of k-points, the list's energies can be several meV off.", "The crystal's relaxation moved far from the starting structure.", "Spins are parallel out to 7.02 Å, and opposed in all of the Cu–Cu pairs at 7.09 Å and in all at 7.18 Å. The spins form alternating (0 1 −1) layers, 6.2 Å apart. The pairs that Br bridges at over 140° are Ag–Br–Cu at 6.15 Å (153°), half opposed.", "This is the lowest state found from 23 collinear starts. The list's distances and energies, per Cu, are from rougher runs with fewer k-points, on one structure close to the final one. With the two compared states relaxed and with the full k-points, this state lies 28 meV per Cu below parallel spins. The list leaves out further states, from −9.9 up. In the list, the states at −8.2 and 0 are metals.", "By our own fit to the orders' energies, the couplings compete. So a non-collinear order, which this search leaves out, may be lower."]}}